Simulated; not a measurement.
{"formula": "Hg3AsS4Br", "space_group": "P6_3mc", "property": "relaxed structure and ground state", "method": {"name": "PBE+D3", "program": "dft", "in_general": "The crystal is relaxed with density functional theory in a plane-wave PAW code, using PBE+D3, with spin. That is PBE, a GGA functional, with the D3(BJ) correction for dispersion forces. DFT starts from a learned potential's guess (PET-MAD or PET-OMat) where that lies near the starting structure, and from the starting structure too where the guess goes far. A few collinear magnetic orders are tried wherever a moment survives, and the relaxation keeps the starting symmetry unless such an order lowers it. All this is at 0 K, for perfectly ordered crystals, without zero-point energy, spin–orbit coupling or a Hubbard U."}, "values": {"volume_Å3_per_atom": 24.86, "density_g_per_cm3": 6.57, "formation_energy_eV_per_atom": -0.225, "band_gap_eV": 1.4, "least_direct_gap_eV": 1.64, "magnetic_order": "none"}, "structure": {"cell": {"a": 7.51, "c": 9.161}, "sites": [["Hg", "6c", 0.4958, 0.5042, 0], ["As", "2a", 0, 0, 0.0177], ["S", "2b", "1/3", "2/3", 0.1418], ["S", "6c", 0.1486, 0.8514, 0.3818], ["Br", "2b", "1/3", "2/3", 0.722]], "relaxed_in": "PBE+D3", "starting_structure": "a measured one from the Crystallography Open Database", "before_relaxation": {"space_group": "P6_3mc", "cell": {"a": 7.43, "c": 9.364}, "sites": [["Hg", "6c", 0.4954, 0.5046, 0], ["As", "2a", 0, 0, 0.018], ["S", "2b", "1/3", "2/3", 0.137], ["S", "6c", 0.1488, 0.8512, 0.3852], ["Br", "2b", "1/3", "2/3", 0.7216]]}}, "measured": ["Measured at an unlisted temperature: a = 7.430 Å and c = 9.364 Å (Inorganic Chemistry, 2000; COD 4321634). The relaxed volume is 0.1% smaller. In the measured cell, the relaxed fractional coordinates put every atom within 0.05 Å of its measured place."], "notes_on_the_results": {"notes": ["Relaxed Hg₃AsS₄Br: space group P6_3mc, 18 atoms in the primitive cell, 24.86 Å³ per atom, 6.57 g/cm³", "Neighbours: Hg has 3 S (1 at 2.48 and 2 at 2.56 Å) and 2 Br at 3.01 and 3.31 Å. As has 3 S at 2.30 Å [AsS₃ trigonal pyramid]. S1 has 3 Hg at 2.48 Å. S2 has 1 As at 2.30 Å and 2 Hg at 2.56 Å. Br has 6 Hg (3 at 3.01 and 3 at 3.31 Å). The shortest Hg–Hg distance is 3.66 Å.", "Formation energy: −0.225 eV per atom, from bcc Hg (space group Im-3m; PBE+D3 puts this form 10 meV per atom lower than α-Hg), grey As (space group R-3m), orthorhombic S₈ (space group Fddd) and solid Br₂ (space group Cmce).", "Magnetism: no moments survive from a start with parallel spins.", "Band gap (PBE+D3): 1.40 eV, indirect, from a point near k = (0.22, 0.21, 0) to a point near k = (0, 0, 0.25). The least direct gap is 1.64 eV, at Γ. Here k is in the reciprocal axes of the conventional cell."]}, "run_times": {"this_calculation": ["The learned potential PET-MAD, first guess at the structure, which DFT may not use (18 atoms): 10 s on 4 vCPUs (AMD EPYC).", "PBE+D3 single point (18 atoms, 3×3×3 k-mesh, spin-polarised): 22 s on 4 vCPUs (AMD EPYC).", "PBE+D3 relaxation (18 atoms, 3×3×3 k-mesh, 7 steps): 35 s on 4 vCPUs (AMD EPYC).", "PBE+D3 relaxation (18 atoms, 100 k-points, 2 steps): 9 s on 16 vCPUs (Intel Xeon).", "PBE+D3 single point with band energies, 3 runs (18 atoms, 3×3×3 k-mesh): from 20 s (bands at 14 k-points) to 47 s (bands at 23 k-points) on 4 vCPUs (AMD EPYC), summing to 1.8 min.", "s-dftd3, D3 dispersion energies at several volumes (18 atoms): 1 s on 4 vCPUs (AMD EPYC).", "Together these used 14 vCPU-minutes."]}}